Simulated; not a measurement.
{"formula": "TiNi5Ga2", "space_group": "I4/mmm", "property": "plasma frequency and Fermi velocity", "method": {"name": "r²SCAN", "program": "The DFT code and BoltzTraP2 26.3.1", "known_error": "In our tests on 28 metals, its plasma frequencies missed the measured ones by 13% in the median and were mostly too high, most of all in the magnets Fe and FeSn, at 1.7 and 2.6 times the measured."}, "notes": ["BoltzTraP2 interpolated the bands from 525 irreducible k-points. The sums over the Fermi surface are at 300 K, without spin–orbit coupling. The plasma frequency is Drude's, unscreened. All electrons are taken to have one mean free path λ, which isn't calculated. Correlations that make electrons heavier are left out."], "structure": {"cell": {"a": 3.688, "c": 13.723}, "sites": [["Ti", "2a", 0, 0, 0], ["Ni", "2b", 0, 0, 0.5], ["Ni", "8g", 0, 0.5, 0.1263], ["Ga", "4e", 0, 0, 0.2528]], "relaxed_in": "r²SCAN", "starting_structure": "a calculated one from the Alexandria database"}, "values": {"plasma_frequency_eV": 3.32, "rms_fermi_velocity_1e5_m_per_s": 4.3, "resistivity_times_mean_free_path_1e-16_ohm_m2": 21.2, "lowest_plasma_frequency_eV": 3.14, "highest_plasma_frequency_eV": 3.41, "resistivity_times_mean_free_path_along_best_axis_1e-16_ohm_m2": 19.2, "resistivity_times_mean_free_path_along_worst_axis_1e-16_ohm_m2": 26.7}, "ground_state": {"method": "r²SCAN", "program": "dft", "energy_above_hull_meV_per_atom": 35, "magnetic_order": "none"}, "notes_on_the_results": {"notes": ["The plasma frequency is 3.41 eV in the ab plane and 3.14 along c, with a root mean square of 3.32. On their own k-mesh, these sums have 0.27 states per eV and atom at the Fermi level.", "The resistivity times λ is 19.2 × 10⁻¹⁶ Ω m² in the ab plane and 26.7 along c, with a harmonic mean of 21.2."]}, "run_times": {"this_property": ["r²SCAN single point with band energies, 2 runs (8 atoms, 512 k-points): 21 s (bands at 87 k-points) and 31 s (bands at 212 k-points) on 4 vCPUs (Intel Xeon).", "r²SCAN single point with band energies, 3 runs (8 atoms, 512 k-points): from 9 s (bands at 320 k-points) to 15 s (bands at 525 k-points) on 16 vCPUs (AMD EPYC), summing to 34 s.", "BoltzTraP2, band interpolation and Boltzmann transport, 3 runs (8 atoms, 5 bands): from 4 s (87 irreducible k-points) to 6 s (525 irreducible k-points) on 4 vCPUs (Intel Xeon), summing to 15 s.", "Together these used 14 vCPU-minutes."]}}